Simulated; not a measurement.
{"material": "amorphous SiO₂/largely crystalline HfO₂ with an oxide layer of Pm", "family": "dipole layers between amorphous silica and largely crystalline hafnia", "design": {"dopant": "Pm", "codopant": null, "share": 50}, "added_cations_1e14_per_cm2": {"Pm": 7.26}, "method": "Learned potentials made this structure. NEP89 quenched the two films, and PET-MAD relaxed them, and then, with every mass set to 25 u, melted the middle of the stack at 5000 K, held it at 3200 K for 4.5 ps, cooled it to 1400 K in 9 ps and then to 100 K, and relaxed it. r²SCAN in our DFT code at 500 eV (PAW, Γ point, dipole correction) then relaxed it for up to 12 steps, towards 0.12 eV/Å. Atoms tagged 0 stayed where the potentials put them, and those tagged 2 moved as one body. The undoped stacks' and crystalline oxides' values were calculated beforehand in our DFT code, with the same PAW files. A threshold shift is the vacuum step of a blank, which is the same stack with a layer of HfO₂, less this stack's. The learned potential is poor for open 4f shells, so it melted La in place of Pm, and only the DFT relaxation tells the two apart. There Pm is trivalent, with its 4f electrons held in the core, so their levels are left out of the gap.", "check_against_measurements": "This method missed its check: for six elements, differences between mean shifts were 0.32 V off, where 0.25 was allowed and predicting no change gives 0.44. That supports a large change's direction, and not its size. The other quantities are unchecked. No measured shift was compared for Pm.", "limits": "There is no silicon channel, gate metal or fixed charge, and the layer was put at the interface by hand. The potentials have no explicit long-range electrostatics. PET-MAD's energies favour large dipoles more than r²SCAN's do, so it probably exaggerates differences between layers. The slab's free faces can set its gap. The melt's height is fixed by an assumed volume for each oxide, which the added thickness mostly repeats.", "note": "This is one small glass. Its step scatters from glass to glass by 0.6 to 1.2 V, depending on the layer, so only the mean of many is a prediction. A state's shares are as our DFT code divides it among the atoms, and another division would give other shares.", "caution": "Some of these results are doubtful; see the notes after them.", "zero_of_the_shifts": "The blank only adds HfO₂ to HfO₂, which should shift nothing, yet its vacuum step lies 0.26 ± 0.05 V from that of the stack with no layer, for an unknown cause. So the zero of these shifts is unsure by about that much, and those from the blank were mostly more negative than the measured ones.", "threshold_shift_of_all_cells_V": {"mean": -0.532, "standard_error": 0.08, "cells": 127, "mean_from_the_stack_with_no_layer": -0.267}, "r2SCAN": {"vacuum_step_hafnia_less_silica_eV": -0.242, "slab_gap_eV": 3.842, "highest_filled_state_shares": {"O": 0.94, "Si": 0.0, "Hf": 0.06, "Pm": 0.0}, "lowest_empty_state_shares": {"O": 0.43, "Si": 0.0, "Hf": 0.55, "Pm": 0.02}, "threshold_shift_V": -1.599, "largest_force_left_eV_per_angstrom": 0.882, "dopants": {"Pm": {"effective_coordination_number": 5.51, "oxygen_bond_angstrom": 2.376, "share_of_its_oxygens_on_Si": 0.42, "share_of_its_oxygens_on_Hf": 0.7}}, "Si_O_Si_bridges": 41, "oxygens_on_one_Si": 14, "O_O_bonds": 0}, "structure_from_the_learned_potentials": {"cell_angstrom": [10.5, 10.5, 29.0], "elements": "O Si O Si O O Si Si O Si O Si O O O O Si O O O O Si Si O O O Si O O O O O Si O O O O Si O O O O Si O O Si Si Si O O O Si O O Si O O O O O O Si Si O O O O O Si Si Si Si O Hf O O Hf O O O Hf Hf O O O Hf O Hf O Hf O O Hf O O O O Hf O O O O O Hf Hf O O Hf Hf O O Hf Hf O Hf O O Hf O O O O O O O O Hf O Hf O Hf O O O O O O Hf O O O Hf Hf Hf Pm Pm Pm O O O O Pm Pm Pm O O Pm Pm O O O O O O", "tags": "00111000011111000101011110011001010101110110101111110011011000000000001111222222211212111121222212111111212122222222212111122221112212121111211111111111111111111111", "positions_angstrom": [[10.264, 2.8, 5.291], [2.263, 7.018, 6.835], [4.944, 4.793, 12.13], [6.92, 10.424, 12.09], [4.224, 6.726, 10.53], [3.798, 2.827, 8.08], [10.419, 5.594, 7.331], [8.931, 3.667, 5.8], [3.517, 6.931, 5.832], [4.977, 6.402, 11.903], [4.617, 1.15, 9.955], [3.463, 2.218, 9.58], [6.602, 6.731, 11.878], [6.161, 9.738, 10.802], [2.628, 7.058, 8.416], [5.298, 7.05, 7.656], [6.586, 6.3, 8.248], [0.105, 7.92, 12.714], [7.691, 7.498, 8.313], [8.838, 6.179, 10.382], [1.378, 5.684, 6.652], [0.529, 8.441, 11.269], [4.92, 7.117, 14.7], [9.918, 0.675, 9.901], [1.226, 9.9, 11.081], [4.754, 1.205, 6.139], [3.985, 2.627, 6.476], [7.761, 1.18, 11.456], [5.991, 8.309, 14.708], [5.816, 10.239, 8.109], [1.142, 0.468, 5.921], [6.014, 0.604, 13.272], [9.658, 3.0, 8.361], [5.786, 5.721, 14.77], [2.437, 2.69, 5.927], [2.819, 9.174, 18.059], [10.167, 6.987, 8.107], [7.42, 5.578, 10.986], [3.365, 3.325, 10.749], [4.265, 7.15, 13.136], [7.506, 3.908, 5.013], [3.843, 9.116, 9.719], [5.119, 10.147, 9.633], [3.308, 9.922, 7.231], [8.957, 2.897, 9.81], [5.055, 7.336, 6.069], [0.969, 0.262, 9.724], [9.079, 7.362, 9.236], [6.482, 5.499, 9.663], [10.096, 2.282, 12.086], [9.753, 8.471, 10.187], [3.548, 3.894, 12.288], [1.452, 8.335, 6.327], [1.031, 9.946, 8.328], [3.112, 7.66, 9.831], [2.042, 1.456, 9.678], [5.306, 8.948, 5.845], [2.271, 4.816, 12.639], [7.852, 4.432, 11.994], [5.923, 6.235, 5.203], [10.247, 4.506, 8.513], [1.723, 9.815, 6.906], [6.281, 4.722, 5.774], [6.855, 5.044, 7.264], [4.933, 3.802, 5.846], [8.547, 2.899, 7.182], [9.44, 5.187, 6.109], [0.447, 2.175, 7.776], [0.943, 2.064, 6.206], [4.836, 10.209, 6.804], [1.918, 10.063, 17.07], [9.188, 1.696, 10.923], [0.704, 10.41, 20.39], [10.24, 4.489, 15.749], [0.6, 6.497, 23.923], [0.595, 8.939, 23.985], [9.35, 2.551, 23.562], [2.346, 6.546, 21.965], [4.096, 6.496, 23.922], [2.347, 1.299, 21.981], [2.346, 7.792, 23.554], [5.748, 6.505, 19.784], [8.217, 4.157, 15.56], [9.346, 9.271, 22.172], [5.589, 3.217, 15.963], [5.849, 2.551, 23.562], [2.708, 3.047, 18.57], [6.221, 3.301, 19.984], [8.605, 9.264, 15.532], [2.454, 8.759, 19.997], [5.844, 6.55, 21.964], [2.597, 0.439, 15.899], [0.599, 5.134, 22.446], [2.347, 4.017, 22.165], [7.598, 8.939, 23.987], [0.598, 3.696, 23.981], [8.695, 1.408, 17.792], [9.347, 7.795, 23.555], [9.311, 9.276, 18.659], [7.885, 6.864, 16.218], [6.114, 0.089, 16.803], [1.765, 7.483, 10.742], [4.619, 4.781, 20.207], [9.264, 7.792, 20.041], [4.097, 10.386, 22.463], [5.694, 1.783, 18.815], [9.35, 6.547, 21.968], [9.338, 4.175, 19.52], [7.598, 10.387, 22.465], [5.849, 4.021, 22.168], [7.599, 1.254, 23.94], [2.348, 2.549, 23.563], [0.597, 10.386, 22.463], [9.351, 4.017, 22.163], [7.601, 5.133, 22.444], [0.601, 1.252, 23.939], [4.095, 8.937, 23.983], [6.841, 2.043, 17.096], [4.099, 1.251, 23.938], [8.1, 2.607, 20.142], [3.644, 0.053, 20.268], [0.44, 5.032, 20.328], [7.701, 1.476, 15.195], [5.848, 9.275, 22.175], [7.601, 3.696, 23.977], [5.848, 1.303, 21.981], [5.847, 7.793, 23.554], [0.848, 7.685, 19.822], [9.439, 7.96, 17.008], [7.185, 7.902, 19.875], [4.097, 5.133, 22.446], [2.346, 9.272, 22.172], [0.544, 2.73, 15.226], [9.348, 1.298, 21.982], [1.188, 0.756, 17.988], [7.596, 6.499, 23.918], [4.209, 7.808, 19.944], [1.949, 1.602, 19.707], [7.469, 5.104, 20.35], [10.484, 6.685, 15.888], [4.097, 3.694, 23.979], [6.824, 10.104, 14.989], [9.3, 0.837, 19.666], [6.725, 5.266, 16.568], [1.961, 5.181, 18.547], [9.983, 0.865, 15.913], [8.425, 7.285, 13.901], [10.273, 4.219, 17.763], [7.085, 3.89, 18.134], [5.56, 6.212, 17.852], [7.818, 9.388, 12.93], [2.962, 2.73, 15.767], [1.787, 6.715, 14.399], [0.028, 4.472, 11.798], [7.647, 10.482, 20.397], [0.65, 9.224, 16.446], [5.733, 9.876, 19.183], [6.512, 3.135, 13.779], [10.166, 5.313, 13.778], [0.152, 2.456, 19.855], [9.233, 6.546, 18.567], [3.628, 7.226, 15.597], [1.909, 4.852, 16.101], [3.964, 2.896, 13.478]]}, "structure_after_r2SCAN": {"cell_angstrom": [10.5, 10.5, 29.0], "elements": "O Si O Si O O Si Si O Si O Si O O O O Si O O O O Si Si O O O Si O O O O O Si O O O O Si O O O O Si O O Si Si Si O O O Si O O Si O O O O O O Si Si O O O O O Si Si Si Si O Hf O O Hf O O O Hf Hf O O O Hf O Hf O Hf O O Hf O O O O Hf O O O O O Hf Hf O O Hf Hf O O Hf Hf O Hf O O Hf O O O O O O O O Hf O Hf O Hf O O O O O O Hf O O O Hf Hf Hf Pm Pm Pm O O O O Pm Pm Pm O O Pm Pm O O O O O O", "tags": "00111000011111000101011110011001010101110110101111110011011000000000001111222222211212111121222212111111212122222222212111122221112212121111211111111111111111111111", "positions_angstrom": [[10.264, 2.8, 5.291], [2.263, 7.018, 6.835], [4.803, 4.956, 12.09], [6.745, 10.576, 11.868], [4.287, 6.87, 10.46], [3.798, 2.827, 8.08], [10.419, 5.594, 7.331], [8.931, 3.667, 5.8], [3.517, 6.931, 5.832], [4.994, 6.545, 11.858], [4.549, 1.17, 9.945], [3.427, 2.261, 9.557], [6.637, 6.762, 11.842], [5.995, 9.652, 10.75], [2.628, 7.058, 8.416], [5.298, 7.05, 7.656], [6.586, 6.3, 8.248], [0.167, 8.268, 12.733], [7.691, 7.498, 8.313], [8.849, 6.207, 10.412], [1.378, 5.684, 6.652], [0.555, 8.587, 11.225], [4.873, 7.346, 14.624], [9.829, 0.649, 9.733], [1.213, 10.043, 11.02], [4.754, 1.205, 6.139], [3.985, 2.627, 6.476], [7.467, 1.235, 10.969], [5.902, 8.581, 14.609], [5.816, 10.239, 8.109], [1.142, 0.468, 5.921], [5.827, 0.779, 12.996], [9.658, 3.0, 8.361], [5.82, 5.997, 14.601], [2.437, 2.69, 5.927], [2.71, 9.616, 17.514], [10.167, 6.987, 8.107], [7.45, 5.566, 10.971], [3.375, 3.477, 10.582], [4.227, 7.352, 13.033], [7.506, 3.908, 5.013], [3.714, 9.203, 9.63], [5.026, 10.168, 9.585], [3.308, 9.922, 7.231], [9.067, 2.924, 9.861], [5.055, 7.336, 6.069], [0.918, 0.348, 9.657], [9.086, 7.365, 9.247], [6.5, 5.48, 9.654], [9.812, 1.839, 12.147], [9.762, 8.494, 10.18], [3.395, 4.059, 12.093], [1.452, 8.335, 6.327], [1.031, 9.946, 8.328], [3.093, 7.722, 9.805], [1.974, 1.562, 9.658], [5.306, 8.948, 5.845], [2.059, 4.931, 12.315], [7.793, 4.377, 11.96], [5.923, 6.235, 5.203], [10.247, 4.506, 8.513], [1.723, 9.815, 6.906], [6.281, 4.722, 5.774], [6.855, 5.044, 7.264], [4.933, 3.802, 5.846], [8.547, 2.899, 7.182], [9.44, 5.187, 6.109], [0.447, 2.175, 7.776], [0.943, 2.064, 6.206], [4.836, 10.209, 6.804], [2.068, 10.64, 16.443], [9.028, 1.576, 10.799], [0.91, 11.308, 19.797], [10.072, 4.939, 15.376], [0.862, 7.381, 23.363], [0.857, 9.823, 23.424], [9.612, 3.435, 23.002], [2.608, 7.43, 21.404], [4.357, 7.38, 23.361], [2.609, 2.183, 21.42], [2.608, 8.676, 22.993], [6.01, 7.307, 19.239], [8.05, 4.293, 15.358], [9.608, 10.155, 21.611], [5.364, 3.118, 15.525], [6.111, 3.435, 23.002], [2.912, 3.768, 17.85], [6.396, 4.035, 19.529], [8.586, 9.555, 15.18], [2.678, 9.494, 19.495], [6.105, 7.434, 21.403], [2.988, 0.735, 15.289], [0.861, 6.017, 21.886], [2.609, 4.901, 21.605], [7.86, 9.823, 23.426], [0.859, 4.579, 23.421], [8.915, 2.104, 17.147], [9.609, 8.679, 22.994], [9.579, 10.004, 17.954], [8.638, 6.947, 15.618], [6.386, 0.499, 16.617], [1.788, 7.601, 10.773], [4.876, 5.601, 19.663], [9.449, 8.867, 19.57], [4.359, 11.269, 21.902], [6.006, 2.388, 18.476], [9.612, 7.431, 21.407], [9.66, 5.155, 19.19], [7.86, 11.271, 21.904], [6.11, 4.905, 21.607], [7.86, 2.137, 23.379], [2.61, 3.432, 23.002], [0.859, 11.269, 21.903], [9.613, 4.901, 21.603], [7.862, 6.017, 21.884], [0.862, 2.136, 23.379], [4.357, 9.821, 23.422], [6.952, 2.643, 16.649], [4.36, 2.135, 23.378], [8.365, 3.484, 19.497], [3.827, 0.83, 19.646], [0.867, 5.872, 19.769], [7.634, 1.759, 14.683], [6.11, 10.159, 21.615], [7.863, 4.58, 23.417], [6.11, 2.187, 21.42], [6.108, 8.677, 22.993], [0.955, 8.62, 19.618], [9.812, 8.502, 16.573], [7.392, 8.732, 19.415], [4.359, 6.017, 21.886], [2.608, 10.156, 21.611], [0.041, 3.242, 14.339], [9.61, 2.182, 21.421], [1.574, 1.499, 17.264], [7.857, 7.382, 23.357], [4.512, 8.656, 19.407], [2.214, 2.38, 19.101], [7.679, 5.904, 19.79], [11.172, 7.21, 15.904], [4.358, 4.578, 23.418], [6.778, 10.382, 14.799], [9.553, 1.795, 19.068], [7.016, 5.935, 16.184], [2.003, 5.914, 17.612], [9.822, 1.27, 15.238], [8.533, 7.716, 13.472], [10.311, 4.915, 17.359], [6.774, 4.552, 17.613], [6.137, 7.298, 17.258], [7.79, 9.701, 12.69], [3.044, 3.002, 15.603], [1.818, 6.831, 13.97], [-0.142, 4.033, 12.287], [8.052, 11.215, 19.838], [0.723, 9.964, 15.779], [6.005, 10.594, 18.865], [6.185, 3.146, 13.455], [10.072, 5.833, 13.591], [0.462, 3.304, 19.304], [9.494, 7.335, 18.244], [3.555, 7.224, 15.499], [1.763, 4.974, 15.406], [3.756, 3.021, 13.235]]}, "notes_on_the_results": {"known_limit": "Where our DFT code holds a lanthanide's 4f shell in the core, it uses pslibrary's PAW files with an added f projector. That projector was set by agreement with VASP, so a repeat in VASP isn't wholly independent. "}, "run_times": ["melt and quench of 2 cells with the learned potential PET-MAD, 64 runs (164 atoms): 2,072 to 5,028 s each on 4 vCPUs (AMD EPYC, Intel Xeon).", "r²SCAN relaxation in our DFT code, 128 runs (164 atoms): 156 to 1,005 s each on 16 vCPUs (AMD EPYC, Intel Xeon).", "HSE06 single point in our DFT code, 4 runs (164 atoms): 430 to 716 s each on 16 vCPUs (AMD EPYC, Intel Xeon)."]}